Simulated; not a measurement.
{"formula": "TeO2", "space_group": "C2/c", "property": "point defect", "of": {"defect": "Cl on O's site"}, "method": {"name": "HSE06 supercell at one k-point, with the atoms held where r²SCAN+rVV10 left them after a search in PBEsol, and corrected for its size", "program": "VASP 6.6.1, with our DFT code for the band gap and the permittivities, and pydefect 0.10.1 for the correction"}, "notes": ["Charges from +1 to −1 were calculated, in a supercell of 48 atoms whose images lie 9.5 Å apart. There, at one mean-value k-point, away from Γ, VASP relaxed twelve defect structures with PBEsol, and then, with r²SCAN+rVV10, the best at each charge that the defect held. A relaxation stops, often at its first step in the second functional, once it is predicted to gain under 4 meV more in the first or 8 meV in the second, and that gain is counted. One that runs out of steps may have up to 50 meV left. The size correction (after Kumagai and Oba) uses a static permittivity of 5 to 21 by axis.", "Only the nearest neighbours are listed, so longer bonds may be left out.", "The remaining notes are on the crystal's structure and ground state.", "The gap in r²SCAN+rVV10 is typically 20 to 30% too narrow, by our tests."], "caution": "Some of these results are doubtful; see the notes after them.", "values": {"host_band_gap_eV": 3.77, "stable_charges": [1, -1], "further_charges_may_be_stable": true, "transition_levels": [{"charges": "+1/-1", "above_valence_band_eV": 2.45, "below_conduction_band_eV": 1.32}]}, "structure": {"cell": {"a": 7.236, "b": 4.925, "c": 5.256, "beta": 101}, "sites": [["Te", "4e", 0, 0.1785, 0.25], ["O", "8f", 0.1559, 0.0791, 0.6155]], "relaxed_in": "r²SCAN+rVV10", "starting_structure": "a calculated one from the Alexandria database"}, "ground_state": {"method": "r²SCAN+rVV10", "program": "our DFT code", "energy_above_hull_meV_per_atom": 11, "magnetic_order": "none"}, "notes_on_the_results": {"notes": ["VASP then ran HSE06 on three of the defect's structures and on the perfect cell, with the atoms held. Those are the states that were stable in r²SCAN or might become so, and the hybrid hasn't tested any other charge. The valence-band top is the perfect cell's highest level, moved by r²SCAN's step from its k-point to the true top, and the gap of 3.8 eV is HSE06's by our DFT code. These values leave out spin–orbit coupling, which narrows the ground state's gap by 0.05 eV.", "As the Fermi level rises through the gap, the defect's charge goes from +1 to −1. (+1/−1) lies 2.45 eV above the valence-band top and 1.32 eV below the conduction-band bottom. It takes more than one electron at once, but there the charge 0 lies 0.06 eV higher, so near that a negative U isn't shown.", "Counting from the valence-band top, the study from r²SCAN+rVV10's energies, in the same gap, has (+1/−1) at 2.30 eV.", "At a charge of +1, it has 3 Te at 2.48 to 2.85 Å and 4 O at 2.81 to 2.87 Å, where O had 3 Te at 1.92 to 2.73 Å and 3 O at 2.47 to 2.74 Å, and lies 0.6 Å off the site. At a charge of −1, it has 4 Te at 2.70 to 3.08 Å and 5 O at 2.83 to 3.06 Å, where O had 3 Te at 1.92 to 2.73 Å and 5 O at 2.47 to 3.03 Å, and lies 0.8 Å off the site, and one Te atom has moved 1.0 Å away from the defect's site.", "HSE06 often makes so wide a gap too narrow, by a few tenths of an eV or, in the widest, by over 2 eV, so levels may lie further from one edge or both than is given, and one just inside the true gap may be missed.", "The remaining notes are on the crystal's structure and ground state.", "The crystal lies 11 meV per atom above another structure of this formula, a measured one (COD 1530871) in space group P4_32_12, whose strongest bonds, judged by their lengths, form a three-dimensional network."], "on_the_method": {"known_error": "Twenty donors' levels were 0.13 eV from measured ones on average, but the eight deeper than 0.1 eV were 0.3 off and the worst 1.2."}}, "run_times": {"this_property": ["Our DFT code, r²SCAN single point, 2 runs (6 atoms): 4 s (128 k-points) and 5 s (400 k-points) on 4 vCPUs (AMD EPYC).", "Our DFT code, r²SCAN single point with band energies, 3 runs (6 atoms, 128 k-points): from 5 s (bands at 58 k-points) to 10 s (bands at 180 k-points) on 4 vCPUs (AMD EPYC), summing to 20 s.", "Our DFT code, HSE06 single point with band energies (6 atoms, 75 k-points, bands at 4 k-points): 20 s on 16 vCPUs (AMD EPYC).", "Our DFT code, r²SCAN single point with band energies (6 atoms, 192 k-points, bands at 4 k-points): 8 s on 4 vCPUs (AMD EPYC).", "Our DFT code, r²SCAN DFPT Γ-point phonons, permittivity and Born charges with their ground state (6 atoms, 128 k-points, further k-points of its own for the field's response): 16 s on 16 vCPUs (AMD EPYC).", "pydefect, finite-size charge corrections, 12 runs: 2 to 3 s each on 4 vCPUs, summing to 30 s.", "Its runs, timed or not, include those on the perfect crystal, and the semilocal search for the defect's structures."]}}